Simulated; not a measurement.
{"formula": "Ba2Ag2Se3", "space_group": "C2/m", "property": "effective masses", "method": {"name": "r²SCAN+rVV10 without spin–orbit coupling or phonons, as the bare bands' conductivity masses, averaged over each edge's carriers at 300 K", "program": "The DFT code and BoltzTraP2 26.3.1", "known_error": "In our tests against HSE06 with spin–orbit coupling, r²SCAN's mean masses were 8% off for the electrons of 12 semiconductors and 13% off for the holes of nine, which were mostly too light."}, "notes": ["A carrier's mass is the harmonic mean over directions.", "The distance to the next band is the least at one k-point, among the states within 0.1 eV of the edge.", "The remaining notes are on the crystal's structure and ground state.", "r²SCAN+rVV10 puts Cu's and Ag's filled d levels too high, so such a compound's gap is typically 0.6 to 1.1 eV too narrow, and can close."], "structure": {"cell": {"a": 16.231, "b": 4.383, "c": 12.949, "beta": 121.57}, "sites": [["Ag", "4i", 0.0391, 0, 0.3316], ["Ag", "4i", 0.4132, 0, 0.3312], ["Ba", "4i", 0.2637, 0, 0.6593], ["Ba", "4i", 0.4007, 0, 0.0452], ["Se", "4i", 0.0861, 0, 0.1593], ["Se", "4i", 0.1644, 0, 0.8208], ["Se", "4i", 0.387, 0, 0.5233]], "relaxed_in": "r²SCAN+rVV10", "starting_structure": "a calculated one from the Alexandria database"}, "values": {"electron_mass_mₑ": 0.24, "electron_masses_by_direction_mₑ": {"along b": 0.21, "at 20° from [101]": 0.23, "at 5° from [10−1]": 0.29}, "electron_density_of_states_mass_mₑ": 0.23, "effective_density_of_conduction_states_at_300_K_per_cm3": 2.7e+18, "conduction_bottom_at": "Γ", "distance_to_the_next_conduction_band_eV": 0.71, "hole_mass_mₑ": 0.75, "hole_masses_by_direction_mₑ": {"along b": 0.32, "at 5° from c": 1.7, "at 5° from the normal to the bc plane": 3.2}, "hole_density_of_states_mass_mₑ": 1.2, "effective_density_of_valence_states_at_300_K_per_cm3": 3.1e+19, "valence_top_at": "Γ", "distance_to_the_next_valence_band_eV": 0.06}, "ground_state": {"method": "r²SCAN+rVV10", "program": "dft", "energy_above_hull_meV_per_atom": 24, "magnetic_order": "none"}, "run_times": {"this_property": ["r²SCAN+rVV10 single point with band energies, 6 runs (14 atoms, 36 k-points): from 11 s (bands at 43 k-points) to 30 s (bands at 320 k-points) on 16 vCPUs (AMD EPYC), summing to 2.2 min.", "BoltzTraP2, band interpolation and Boltzmann transport (14 atoms, 5 bands, 692 irreducible k-points): 23 s on 4 vCPUs (Intel Xeon).", "Together these used 37 vCPU-minutes."]}}